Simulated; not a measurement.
{"series": "on AlN(10-10), with one OH on each top Al and one H on each top N: HfL₄ binds at O–H and loses L as HL", "what_changes": "the ligand L", "about": "These values are gathered from the members' own records, and the series may have further members that aren't given here. A pair of members is compared in the methods that have both. The methods disagree on it if two put it in opposite orders, each by more than any stated margin, and it's otherwise too close to tell if one is within that margin. Signs are counted likewise. A percentage is null where the mean size is within the margin. Agreement between methods doesn't show that they're right.", "quantities": [{"quantity": "the adsorption energy, in eV", "methods_and_checks": ["Plane-wave PAW DFT on slabs in the DFT code, with no zero-point terms. A learned potential proposed the structures, r²SCAN+rVV10 converged them, and any other method is a single point on those. This sort of step missed our check against measurements. Against 4 measured apparent activation energies, of silanes with silica's OH and of water with Al–CH₃, with zero-point terms added, r²SCAN+rVV10 was off by 0.27 eV on average (31% of their mean size), and too low in 2. On the same structures the error was 0.26 eV (30%) in HSE06-D3(BJ), 0.28 eV (33%) in rev-vdW-DF2, 0.48 eV (56%) in RPBE. Of 5 differences over 0.3 eV between those cases, r²SCAN+rVV10 had the right sign in 3, and was off by 0.45 eV (55%) on average. One reference was measured in supercritical CO₂, and one is our slope through two measured rates. No barrier of a metal precursor, or on a nitride, was checked. As a rough test of energies, one molecule's ligand exchanges in r²SCAN+rVV10 released this share of a whole cycle's measured heat, which includes the film's condensation: 72% for Al₂O₃. RPBE has no dispersion term, so can put a state that dispersion binds, as it does a large adsorbed molecule, far too high. The methods' agreement is therefore also counted without it."], "members": [{"member": "Cl", "note": "Its own record lists a doubt.", "r²SCAN+rVV10": -2.44, "HSE06-D3(BJ)": -2.59, "rev-vdW-DF2": -2.05, "RPBE": -0.61, "ωB97M-V": -2.6}, {"member": "NMe₂", "r²SCAN+rVV10": -1.39, "HSE06-D3(BJ)": -1.4, "rev-vdW-DF2": -1.11, "RPBE": 0.99, "ωB97M-V": -1.42}], "agreement": {"margin": 0.03, "all methods but RPBE": {"on_each_member's_sign": {"agree": 2, "disagree": 0}, "on_each_pair's_order": {"agree": 1, "disagree": 0}}, "all methods": {"on_each_member's_sign": {"agree": 1, "disagree": 1}, "on_each_pair's_order": {"agree": 1, "disagree": 0}}, "HSE06-D3(BJ) against r²SCAN+rVV10": {"on_each_member's_sign": {"agree": 2, "disagree": 0}, "on_each_pair's_order": {"agree": 1, "disagree": 0}, "mean_difference": -0.08, "mean_absolute_difference_as_percent_of_the_mean_size": 4.2, "mean_absolute_difference_in_changes_between_members_as_percent_of_their_mean_size": 13.3}, "rev-vdW-DF2 against r²SCAN+rVV10": {"on_each_member's_sign": {"agree": 2, "disagree": 0}, "on_each_pair's_order": {"agree": 1, "disagree": 0}, "mean_difference": 0.335, "mean_absolute_difference_as_percent_of_the_mean_size": 17.5, "mean_absolute_difference_in_changes_between_members_as_percent_of_their_mean_size": 10.5}, "ωB97M-V against r²SCAN+rVV10": {"on_each_member's_sign": {"agree": 2, "disagree": 0}, "on_each_pair's_order": {"agree": 1, "disagree": 0}, "mean_difference": -0.095, "mean_absolute_difference_as_percent_of_the_mean_size": 5.0, "mean_absolute_difference_in_changes_between_members_as_percent_of_their_mean_size": 12.4}, "RPBE against r²SCAN+rVV10": {"on_each_member's_sign": {"agree": 1, "disagree": 1}, "on_each_pair's_order": {"agree": 1, "disagree": 0}, "mean_difference": 2.1, "mean_absolute_difference_as_percent_of_the_mean_size": 109.9, "mean_absolute_difference_in_changes_between_members_as_percent_of_their_mean_size": 52.4}}}, {"quantity": "the reaction energy, in eV", "methods_and_checks": ["Plane-wave PAW DFT on slabs in the DFT code, with no zero-point terms. A learned potential proposed the structures, r²SCAN+rVV10 converged them, and any other method is a single point on those. This sort of step missed our check against measurements. Against 4 measured apparent activation energies, of silanes with silica's OH and of water with Al–CH₃, with zero-point terms added, r²SCAN+rVV10 was off by 0.27 eV on average (31% of their mean size), and too low in 2. On the same structures the error was 0.26 eV (30%) in HSE06-D3(BJ), 0.28 eV (33%) in rev-vdW-DF2, 0.48 eV (56%) in RPBE. Of 5 differences over 0.3 eV between those cases, r²SCAN+rVV10 had the right sign in 3, and was off by 0.45 eV (55%) on average. One reference was measured in supercritical CO₂, and one is our slope through two measured rates. No barrier of a metal precursor, or on a nitride, was checked. As a rough test of energies, one molecule's ligand exchanges in r²SCAN+rVV10 released this share of a whole cycle's measured heat, which includes the film's condensation: 72% for Al₂O₃. RPBE has no dispersion term, so can put a state that dispersion binds, as it does a large adsorbed molecule, far too high. The methods' agreement is therefore also counted without it."], "members": [{"member": "Cl", "note": "Its own record lists a doubt.", "r²SCAN+rVV10": -1.1, "HSE06-D3(BJ)": -1.29, "rev-vdW-DF2": -0.93, "RPBE": -0.13, "ωB97M-V": -1.22}, {"member": "NMe₂", "note": "In RPBE another of its products lies lower.", "r²SCAN+rVV10": -1.82, "HSE06-D3(BJ)": -1.95, "rev-vdW-DF2": -1.56, "RPBE": -0.29, "ωB97M-V": -1.95}], "agreement": {"margin": 0.03, "all methods but RPBE": {"on_each_member's_sign": {"agree": 2, "disagree": 0}, "on_each_pair's_order": {"agree": 1, "disagree": 0}}, "all methods": {"on_each_member's_sign": {"agree": 2, "disagree": 0}, "on_each_pair's_order": {"agree": 1, "disagree": 0}}, "HSE06-D3(BJ) against r²SCAN+rVV10": {"on_each_member's_sign": {"agree": 2, "disagree": 0}, "on_each_pair's_order": {"agree": 1, "disagree": 0}, "mean_difference": -0.16, "mean_absolute_difference_as_percent_of_the_mean_size": 11.0, "mean_absolute_difference_in_changes_between_members_as_percent_of_their_mean_size": 8.3}, "rev-vdW-DF2 against r²SCAN+rVV10": {"on_each_member's_sign": {"agree": 2, "disagree": 0}, "on_each_pair's_order": {"agree": 1, "disagree": 0}, "mean_difference": 0.215, "mean_absolute_difference_as_percent_of_the_mean_size": 14.7, "mean_absolute_difference_in_changes_between_members_as_percent_of_their_mean_size": 12.5}, "ωB97M-V against r²SCAN+rVV10": {"on_each_member's_sign": {"agree": 2, "disagree": 0}, "on_each_pair's_order": {"agree": 1, "disagree": 0}, "mean_difference": -0.125, "mean_absolute_difference_as_percent_of_the_mean_size": 8.6, "mean_absolute_difference_in_changes_between_members_as_percent_of_their_mean_size": 1.4}, "RPBE against r²SCAN+rVV10": {"on_each_member's_sign": {"agree": 2, "disagree": 0}, "on_each_pair's_order": {"agree": 1, "disagree": 0}, "mean_difference": 1.25, "mean_absolute_difference_as_percent_of_the_mean_size": 85.6, "mean_absolute_difference_in_changes_between_members_as_percent_of_their_mean_size": 77.8}}}]}